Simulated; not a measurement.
{"formula": "BaCaMgSbP", "space_group": "Cmc2_1", "property": "point defect", "of": {"defect": "Sb vacancy"}, "method": {"name": "r²SCAN+rVV10 supercell at one k-point, searched from several starting structures in PBEsol, corrected for its size, and set against HSE06's band edges", "program": "VASP 6.6.1, with our DFT code for the band edges and the permittivity, and pydefect 0.10.1 for the correction", "known_error": "Seven anion vacancies' levels were 0.6 eV from measured ones on average; formation energies were 0.5 eV off for Schottky and Frenkel pairs, nearly all in halides, and a like calculation of neutral oxygen vacancies was 0.8 eV off."}, "notes": ["Charges from +3 to +1 were calculated, in a supercell of 50 atoms whose images lie 11.8 Å apart. There, at one mean-value k-point, away from Γ, VASP relaxed six defect structures with PBEsol, and then, with r²SCAN+rVV10, the best at each charge that the defect held. A relaxation stops, often at its first step in the second functional, once it is predicted to gain under 4 meV more in the first or 8 meV in the second, and that gain is counted. One that runs out of steps may have up to 50 meV left. The size correction (after Kumagai and Oba) uses a static permittivity of 13.8 to 16.6 by axis.", "The remaining notes are on the crystal's structure and ground state.", "Without spin–orbit coupling, a narrow gap in r²SCAN+rVV10 of a compound of Sb, Te, Hg or Tl can be too wide as well as too narrow."], "caution": "Some of these results are doubtful; see the notes after them.", "structure": {"cell": {"a": 4.514, "b": 17.364, "c": 7.668}, "sites": [["Ba", "4a", 0, 0.2166, 0], ["Ca", "4a", 0, 0.0333, 0.3654], ["Mg", "4a", 0, 0.4073, 0.1951], ["Sb", "4a", 0, 0.4344, 0.5741], ["P", "4a", 0, 0.1574, 0.6087]], "relaxed_in": "r²SCAN+rVV10", "starting_structure": "a calculated one from the Open Quantum Materials Database"}, "values": {"host_band_gap_eV": 1.3, "stable_charges": [2, 1, 0], "further_charges_may_be_stable": true, "transition_levels": [{"charges": "+2/+1", "above_valence_band_eV": 0.44, "below_conduction_band_eV": 0.85}, {"charges": "+1/0", "above_valence_band_eV": 1.28, "below_conduction_band_eV": 0.02, "kind": "shallow donor"}], "formation_energy_with_fermi_level_at_valence_band_top_eV": {"+2": -0.24, "+1": 0.21, "0": 1.49}, "formation_energy_with_fermi_level_in_mid_gap_eV": 0.86, "growth_for_these_energies": {"favours_the_defect": "most", "chemical_potentials_from_elements_at_0_K_eV": {"Sb": -2.3}, "in_equilibrium_with": ["the phases into which the crystal would decompose, in its place", "solid BaCaMgSb₂ (structure by analogy)", "solid Ba₂Mg₁₇ from the Materials Project", "solid Ba₅Sb₃ from the Materials Project", "solid BaCa₂Sb₂ (structure by analogy)"]}, "opposite_growth": {"chemical_potentials_from_elements_at_0_K_eV": {"Sb": -1.32}, "in_equilibrium_with": ["the phases into which the crystal would decompose, in its place", "solid BaCaMgP₂ from OQMD", "solid BaCaMgSb₂ (structure by analogy)", "solid BaCa₂Sb₂ (structure by analogy)", "solid Ba₅Sb₄ from the Materials Project", "solid CaMg₂P₂ (structure by analogy)"], "adds_to_formation_energy_eV": 0.98}, "unpaired_electrons": {"+2": 1, "+1": 0}, "capture_of_a_carrier": {"charge_before": 2, "captures": "electron", "zero_phonon_line_eV": 0.85, "relaxation_energy_eV": 0.26, "mean_phonon_energy_meV": 23, "huang_rhys_factor": 11.2, "classical_barrier_to_nonradiative_capture_eV": 0.33, "emission_peak_if_radiative_eV": 0.59, "emission_width_at_300_K_eV": 0.28}}, "ground_state": {"method": "r²SCAN+rVV10", "program": "our DFT code", "energy_above_hull_meV_per_atom": 21, "magnetic_order": "none"}, "notes_on_the_results": {"notes": ["Aligned by the mean electrostatic potential, HSE06's valence-band top lies 0.21 eV below r²SCAN+rVV10's, and its conduction-band bottom 0.09 eV above r²SCAN+rVV10's, whose gap is 1.00 eV with the supercell's settings. These values leave out spin–orbit coupling, which narrows the ground state's gap by 0.08 eV. Unless it is said below, a deep level stays put while those edges move, so its depth changes by that edge's shift.", "The level (+1/0) is shallow: no supercell had that charge, and a hydrogen-like model with a calculated band mass of 0.35 free-electron masses binds it by roughly 0.02 eV.", "At a charge of +2, with one unpaired electron, its 2 nearest Mg (at first 2.90 to 2.94 Å away) move about 0.15 Å outwards, its 4 nearest Ca (at first 3.22 to 3.26 Å away) move about 0.1 Å outwards, and its 2 nearest Ba (at first 3.51 Å away) move about 0.05 Å outwards. At a charge of +1, its 2 nearest Mg (at first 2.90 to 2.94 Å away) move about 0.05 Å inwards, its 4 nearest Ca (at first 3.22 to 3.26 Å away) move about 0.05 Å outwards, and its 2 nearest Ba (at first 3.51 Å away) move by under 0.05 Å on average.", "These energies put the crystal 21 meV per atom above its competing phases of other formulas, which is within the functional's error, so it is taken as level with them, which narrows the chemical potentials' range or fixes them.", "At a charge of +2 the defect can capture an electron from the conduction-band bottom, which frees 0.85 eV. The atoms then move, by 2.6 amu^½ Å in mass-weighted distance, and give 0.26 eV to phonons, so the emission peaks at 0.59 eV. Of that relaxation, 0.11 eV is the correction for the cell's size, mostly for the ions' polarisation beyond it. The motion and its forces are only those within the cell. By the forces that set off that motion, the phonons' mean energy is 23 meV, and so the Huang–Rhys factor is 11. That makes the band 0.18 eV wide at half its height in the cold, and 0.28 eV at 300 K. The two states' parabolas cross 0.33 eV up, which is the classical barrier to capture without light. Any error in HSE06's gap passes into these energies. Stiff modes rule the phonons' mean energy, so the Huang–Rhys factor is a lower bound. In our tests in GaN, this method's emission peaks were 0.15 to 0.9 eV too low.", "No run was made at a charge of 0, so a deeper state there isn't ruled out. No run was made at a negative charge, since the search stops where PBEsol shows no level of the defect's own for more electrons, so such a state isn't ruled out. No search was made for a distortion that traps its electron on the host's atoms, and one so light is taken to stay free.", "These numbers aren't settled, and are only for information. With the Fermi level at the valence-band top, the formation energy came out at −0.10 eV at a charge of +3.", "With the Fermi level less than 0.12 eV above the valence-band top its energy is below zero, so it would form until it had pushed the Fermi level back."]}, "run_times": {"this_property": ["Our DFT code, r²SCAN single point, 2 runs (10 atoms): 9 s (36 k-points) and 18 s (160 k-points) on 4 vCPUs (AMD EPYC).", "Our DFT code, r²SCAN single point with band energies, 2 runs (10 atoms, 36 k-points): 15 s (bands at 17 k-points) and 26 s (bands at 62 k-points) on 4 vCPUs (AMD EPYC).", "Our DFT code, HSE06 single point with band energies (10 atoms, 48 k-points, bands at 1 k-point): 1.9 min on 16 vCPUs (Intel Xeon).", "Our DFT code, r²SCAN single point with band energies (10 atoms, 80 k-points, bands at 4 k-points): 23 s on 4 vCPUs (Intel Xeon).", "Our DFT code, r²SCAN DFPT Γ-point phonons, permittivity and Born charges with their ground state (10 atoms, 80 k-points, 270-point k-mesh for the density and further k-points of its own for the field's response): 2.5 min on 16 vCPUs (Intel Xeon).", "pydefect, finite-size charge corrections, 11 runs: 2 to 3 s each on 4 vCPUs, summing to 27 s.", "Its runs, timed or not, include those on the perfect crystal, and any on an element, but not those behind its hull of competing phases."]}}